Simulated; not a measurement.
{"formula": "Rb3AgPb2F9", "space_group": "P-3m1", "property": "band gap", "method": {"name": "HSE06, without phonons or spin–orbit coupling", "program": "dft", "known_error": "In our tests HSE06 left no gap in two magnets that are measured to have one of about 1 eV or more."}, "notes": ["The calculation keeps the crystal's symmetry, so it could miss a gap that needs orbitals or charges to order, or atoms to pair.", "The remaining notes are on the crystal's structure and ground state.", "Without a U, r²SCAN can turn an insulating oxide or halide with moments into a metal.", "r²SCAN can give a metal moments that are too large, or that the real one lacks, and can choose the wrong order."], "structure": {"cell": {"a": 6.524, "c": 8.123}, "sites": [["Rb", "1a", 0, 0, 0], ["Rb", "2d", "1/3", "2/3", 0.3547], ["Ag", "1b", 0, 0, 0.5], ["Pb", "2d", "1/3", "2/3", 0.824], ["F", "3e", 0.5, 0, 0], ["F", "6i", 0.1646, 0.8354, 0.6602]], "relaxed_in": "r²SCAN", "starting_structure": "a calculated one from the Alexandria database"}, "values": {"band_gap_eV": 0.0, "sizes_of_the_largest_moments_within_atomic_spheres_μB": {"Ag": 0.31}}, "ground_state": {"method": "r²SCAN", "program": "dft", "energy_above_hull_meV_per_atom": 55, "band_gap_eV": 0.0, "band_gap_with_spin_orbit_eV": 0.0, "magnetic_order": "antiferromagnetic"}, "notes_on_the_results": {"notes": ["The remaining notes are on the crystal's structure and ground state.", "The ground state's Fermi level lies about 0.3 eV below a gap of about 3.7 eV, with 2 holes between them for every 30 atoms."]}, "run_times": {"this_property": ["HSE06 single point with band energies (30 atoms, 36 k-points, bands at 5 k-points, spin-polarised): 73 s on 32 vCPUs (AMD EPYC).", "PBEsol+U single point (30 atoms, 9 k-points, spin-polarised): 12 s on 4 vCPUs (Intel Xeon).", "HSE06 single point (30 atoms, 36 k-points, spin-polarised): 37 s on 32 vCPUs (AMD EPYC).", "Together these used 59 vCPU-minutes."]}}